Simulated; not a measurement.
{"material": "amorphous SiO₂/largely crystalline HfO₂ with an oxide layer of 75% Ga and 25% Ti", "family": "dipole layers between amorphous silica and largely crystalline hafnia", "design": {"dopant": "Ga", "codopant": "Ti", "share": 25}, "added_cations_1e14_per_cm2": {"Ga": 5.44, "Ti": 1.81}, "method": "Learned potentials made this structure. NEP89 quenched the two films, and PET-MAD relaxed them, and then, with every mass set to 25 u, melted the middle of the stack at 5000 K, held it at 3200 K for 4.5 ps, cooled it to 1400 K in 9 ps and then to 100 K, and relaxed it. r²SCAN at 500 eV (PAW, Γ point, dipole correction) then relaxed it for up to 12 steps, towards 0.12 eV/Å. Atoms tagged 0 stayed where the potentials put them, and those tagged 2 moved as one body. The undoped stacks' and crystalline oxides' values were calculated beforehand in the DFT code, with the same PAW files. A threshold shift is the vacuum step of a blank, which is the same stack with a layer of HfO₂, less this stack's.", "check_against_measurements": "This method missed its check: for six elements, differences between mean shifts were 0.32 V off, where 0.25 was allowed and predicting no change gives 0.44. That supports a large change's direction, and not its size. The other quantities are unchecked. No measured shift was compared for Ga. Measured with Ti alone, in other stacks: about +0.25 V for 1 nm of its oxide (Maeng et al., Applied Physics Letters 96, 082905, 2010).", "limits": "There is no silicon channel, gate metal or fixed charge, and the layer was put at the interface by hand. The potentials have no explicit long-range electrostatics. PET-MAD's energies favour large dipoles more than r²SCAN's do, so it probably exaggerates differences between layers. The slab's free faces can set its gap. The melt's height is fixed by an assumed volume for each oxide, which the added thickness mostly repeats.", "note": "This is one small glass. Its step scatters from glass to glass by 0.6 to 1.2 V, depending on the layer, so only the mean of many is a prediction. A state's shares are as the DFT code divides it among the atoms, and another division would give other shares.", "zero_of_the_shifts": "The blank only adds HfO₂ to HfO₂, which should shift nothing, yet its vacuum step lies 0.26 ± 0.05 V from that of the stack with no layer, for an unknown cause. So the zero of these shifts is unsure by about that much, and those from the blank were mostly more negative than the measured ones.", "threshold_shift_of_all_cells_V": {"mean": 0.077, "standard_error": 0.066, "cells": 128, "mean_from_the_stack_with_no_layer": 0.342}, "r2SCAN": {"vacuum_step_hafnia_less_silica_eV": -1.566, "slab_gap_eV": 2.873, "highest_filled_state_shares": {"O": 0.94, "Si": 0.03, "Hf": 0.03, "Ga": 0.0, "Ti": 0.0}, "lowest_empty_state_shares": {"O": 0.18, "Si": 0.01, "Hf": 0.02, "Ga": 0.01, "Ti": 0.78}, "threshold_shift_V": -0.052, "largest_force_left_eV_per_angstrom": 0.099, "dopants": {"Ga": {"effective_coordination_number": 3.81, "oxygen_bond_angstrom": 1.858, "share_of_its_oxygens_on_Si": 0.56, "share_of_its_oxygens_on_Hf": 0.22}, "Ti": {"effective_coordination_number": 4.93, "oxygen_bond_angstrom": 1.913, "share_of_its_oxygens_on_Si": 0.33, "share_of_its_oxygens_on_Hf": 0.44}}, "Si_O_Si_bridges": 39, "oxygens_on_one_Si": 18, "O_O_bonds": 0}, "structure_from_the_learned_potentials": {"cell_angstrom": [10.5, 10.5, 29.0], "elements": "O O O O O O Si Si O Si Si O Si Si O O O Si O O O O O Si O Si O O O O O O Si O O Si Si Si O Si O O O O Si O O O Si O O Si Si Si O Si O O O Si O Si O O O Si O O O Si O O O Hf O Hf O O Hf O O O O O Hf Hf O O O O O O Hf O Hf O O O O Hf O O O O O O Hf Hf Hf Hf O O Hf O O O Hf Hf O O O Hf O O O Hf Hf Hf O Hf O O O Hf Hf O O Hf O O O O O Hf O O Ga O O Ga O Ga Ti Ga O O Ti O O Ga O Ga O O O", "tags": "010010110101110000001111100001100101110110010101000011100010001111111111211221122212122212112112111122211112121122222122212122222121121112112111111111111111111111111", "positions_angstrom": [[6.141, 8.973, 7.528], [9.529, 5.888, 11.268], [9.391, 1.949, 9.288], [10.166, 5.298, 6.482], [0.682, 7.662, 10.056], [6.963, 2.756, 8.64], [8.357, 3.196, 9.392], [2.197, 8.376, 12.851], [1.742, 6.793, 5.71], [4.521, 8.778, 10.732], [8.683, 5.002, 7.088], [8.568, 0.558, 11.279], [8.134, 5.109, 11.497], [3.135, 6.825, 15.263], [5.403, 3.307, 6.682], [3.148, 7.397, 7.886], [1.824, 9.548, 8.211], [3.17, 6.574, 6.482], [3.683, 3.306, 8.66], [4.172, 9.455, 9.277], [9.53, 5.853, 15.094], [4.73, 1.207, 14.051], [8.931, 8.333, 11.438], [3.538, 3.32, 10.342], [4.752, 7.214, 10.414], [0.199, 6.823, 6.232], [8.494, 9.266, 6.804], [4.538, 7.1, 5.753], [6.724, 8.22, 5.232], [4.318, 2.186, 11.286], [2.746, 2.621, 13.301], [7.877, 6.436, 6.866], [0.592, 8.653, 8.798], [1.984, 3.259, 10.891], [10.077, 9.801, 9.281], [9.041, 0.436, 9.726], [10.209, 7.379, 11.336], [3.209, 3.674, 17.895], [7.638, 0.006, 9.042], [8.068, 5.999, 14.388], [1.635, 6.167, 15.423], [3.407, 5.007, 6.733], [8.854, 4.558, 8.661], [0.846, 7.518, 12.503], [5.357, 8.448, 6.171], [7.934, 4.988, 13.127], [4.016, 9.436, 6.513], [4.473, 5.886, 15.38], [8.147, 7.855, 6.022], [7.968, 3.675, 6.402], [6.979, 1.038, 6.695], [7.304, 10.127, 7.515], [4.322, 2.358, 12.94], [5.311, 5.75, 10.155], [6.953, 5.26, 15.421], [4.506, 4.257, 7.649], [0.11, 7.644, 7.634], [5.345, 5.358, 8.562], [8.171, 2.27, 14.422], [3.329, 9.028, 7.961], [9.567, 7.525, 5.254], [6.842, 2.643, 7.03], [8.226, 3.568, 10.968], [0.248, 1.846, 12.5], [5.843, 9.384, 11.437], [5.788, 6.197, 16.265], [4.255, 4.709, 10.805], [3.162, 7.454, 13.774], [6.81, 5.727, 10.802], [1.396, 2.995, 12.434], [6.116, 2.721, 16.308], [3.152, 8.903, 11.641], [10.355, 3.55, 23.766], [3.115, 9.217, 17.807], [2.056, 8.075, 19.108], [10.354, 10.24, 22.24], [5.104, 9.122, 21.953], [6.8, 5.168, 20.076], [5.241, 6.473, 19.606], [5.103, 6.4, 21.754], [5.104, 3.87, 21.944], [6.852, 3.551, 23.763], [1.892, 3.047, 18.692], [8.604, 9.125, 21.947], [5.13, 1.209, 19.632], [6.854, 4.989, 22.234], [10.356, 6.356, 23.705], [10.352, 1.107, 23.717], [6.878, 2.4, 19.633], [1.603, 9.12, 21.949], [10.221, 7.592, 19.97], [3.476, 5.553, 20.214], [1.603, 7.648, 23.337], [3.336, 0.378, 20.028], [4.311, 1.322, 15.983], [8.605, 3.875, 21.951], [7.438, 10.147, 16.157], [10.142, 2.378, 19.537], [5.681, 5.454, 17.73], [6.687, 9.086, 18.012], [5.111, 1.149, 21.756], [8.604, 6.403, 21.751], [3.351, 8.796, 23.768], [6.67, 10.397, 19.962], [10.176, 0.668, 15.444], [1.627, 9.641, 13.726], [6.762, 3.658, 18.093], [1.604, 2.401, 23.342], [8.702, 6.352, 19.512], [5.103, 7.649, 23.34], [8.447, 4.8, 18.108], [8.13, 10.209, 13.485], [10.356, 4.987, 22.234], [3.354, 6.354, 23.709], [1.608, 6.397, 21.751], [10.352, 8.798, 23.764], [3.354, 10.234, 22.239], [10.459, 9.04, 18.68], [6.853, 6.357, 23.708], [6.854, 8.798, 23.766], [8.605, 1.155, 21.756], [1.424, 1.336, 19.704], [1.606, 3.868, 21.947], [0.406, 5.841, 17.787], [3.355, 3.548, 23.764], [3.355, 4.986, 22.234], [8.603, 7.653, 23.336], [5.105, 2.403, 23.338], [3.356, 1.106, 23.709], [8.54, 1.141, 19.571], [1.6, 1.148, 21.759], [7.108, 7.616, 19.365], [6.348, 7.677, 16.546], [6.854, 10.24, 22.241], [10.268, 3.848, 18.061], [10.333, 10.476, 20.199], [4.784, 8.297, 18.769], [8.604, 2.402, 23.343], [5.012, 0.198, 17.719], [9.974, 8.539, 15.1], [6.858, 1.108, 23.716], [10.406, 5.021, 20.081], [5.402, 3.53, 13.314], [1.645, 6.18, 19.479], [4.576, 3.032, 18.689], [1.414, 0.043, 18.262], [8.485, 1.242, 16.029], [2.775, 0.044, 16.091], [2.914, 5.236, 17.901], [8.201, 9.022, 14.879], [0.802, 4.326, 13.135], [6.629, 3.325, 14.597], [10.407, 7.118, 16.368], [9.122, 1.265, 13.021], [9.142, 7.621, 17.594], [7.588, 7.482, 14.087], [0.946, 9.918, 15.375], [8.636, 10.018, 18.397], [8.472, 2.242, 17.602], [7.591, 9.472, 11.848], [3.441, 7.929, 16.386], [0.626, 4.665, 14.868], [1.032, 8.606, 16.871], [3.319, 2.932, 16.45], [0.242, 3.536, 16.21]]}, "structure_after_r2SCAN": {"cell_angstrom": [10.5, 10.5, 29.0], "elements": "O O O O O O Si Si O Si Si O Si Si O O O Si O O O O O Si O Si O O O O O O Si O O Si Si Si O Si O O O O Si O O O Si O O Si Si Si O Si O O O Si O Si O O O Si O O O Si O O O Hf O Hf O O Hf O O O O O Hf Hf O O O O O O Hf O Hf O O O O Hf O O O O O O Hf Hf Hf Hf O O Hf O O O Hf Hf O O O Hf O O O Hf Hf Hf O Hf O O O Hf Hf O O Hf O O O O O Hf O O Ga O O Ga O Ga Ti Ga O O Ti O O Ga O Ga O O O", "tags": "010010110101110000001111100001100101110110010101000011100010001111111111211221122212122212112112111122211112121122222122212122222121121112112111111111111111111111111", "positions_angstrom": [[6.141, 8.973, 7.528], [9.528, 5.858, 11.254], [9.391, 1.949, 9.288], [10.166, 5.298, 6.482], [0.695, 7.648, 10.041], [6.963, 2.756, 8.64], [8.358, 3.188, 9.376], [2.207, 8.328, 12.794], [1.742, 6.793, 5.71], [4.521, 8.755, 10.714], [8.683, 5.002, 7.088], [8.569, 0.539, 11.262], [8.133, 5.075, 11.462], [3.196, 6.715, 15.149], [5.403, 3.307, 6.682], [3.148, 7.397, 7.886], [1.824, 9.548, 8.211], [3.17, 6.574, 6.482], [3.683, 3.306, 8.66], [4.172, 9.455, 9.277], [9.591, 5.731, 14.987], [4.793, 1.062, 13.91], [8.937, 8.3, 11.38], [3.566, 3.276, 10.318], [4.732, 7.186, 10.41], [0.199, 6.823, 6.232], [8.494, 9.266, 6.804], [4.538, 7.1, 5.753], [6.724, 8.22, 5.232], [4.367, 2.119, 11.204], [2.792, 2.505, 13.225], [7.877, 6.436, 6.866], [0.592, 8.653, 8.798], [2.016, 3.172, 10.836], [10.077, 9.801, 9.281], [9.044, 0.435, 9.715], [10.215, 7.345, 11.308], [3.25, 3.53, 17.742], [7.638, 0.006, 9.042], [8.116, 5.884, 14.324], [1.7, 6.046, 15.298], [3.407, 5.007, 6.733], [8.854, 4.558, 8.661], [0.852, 7.47, 12.474], [5.357, 8.448, 6.171], [7.94, 4.876, 13.078], [4.016, 9.436, 6.513], [4.539, 5.776, 15.214], [8.147, 7.855, 6.022], [7.968, 3.675, 6.402], [6.979, 1.038, 6.695], [7.304, 10.127, 7.515], [4.366, 2.254, 12.856], [5.306, 5.728, 10.158], [7.013, 5.139, 15.357], [4.506, 4.257, 7.649], [0.11, 7.644, 7.634], [5.345, 5.358, 8.562], [8.219, 2.185, 14.327], [3.329, 9.028, 7.961], [9.567, 7.525, 5.254], [6.842, 2.643, 7.03], [8.214, 3.541, 10.941], [0.31, 1.719, 12.435], [5.853, 9.343, 11.417], [5.826, 6.08, 16.145], [4.273, 4.665, 10.809], [3.195, 7.411, 13.691], [6.812, 5.717, 10.789], [1.442, 2.879, 12.362], [6.175, 2.578, 16.18], [3.141, 8.89, 11.596], [10.394, 3.401, 23.603], [3.171, 9.094, 17.693], [2.096, 7.932, 18.971], [10.392, 10.091, 22.078], [5.143, 8.973, 21.79], [6.84, 5.023, 19.918], [5.284, 6.344, 19.463], [5.142, 6.251, 21.591], [5.143, 3.721, 21.781], [6.89, 3.402, 23.6], [1.941, 2.896, 18.54], [8.642, 8.976, 21.785], [5.175, 1.077, 19.478], [6.892, 4.84, 22.071], [10.395, 6.207, 23.543], [10.39, 0.958, 23.555], [6.918, 2.254, 19.478], [1.641, 8.971, 21.786], [10.278, 7.435, 19.841], [3.522, 5.404, 20.053], [1.642, 7.499, 23.175], [3.376, 0.219, 19.86], [4.386, 1.177, 15.845], [8.643, 3.726, 21.789], [7.457, 10.039, 16.056], [10.194, 2.225, 19.39], [5.704, 5.327, 17.598], [6.738, 8.956, 17.892], [5.15, 1.0, 21.594], [8.642, 6.254, 21.588], [3.389, 8.647, 23.605], [6.716, 10.261, 19.818], [10.194, 0.576, 15.346], [1.633, 9.592, 13.664], [6.807, 3.535, 17.96], [1.642, 2.252, 23.18], [8.749, 6.209, 19.358], [5.142, 7.5, 23.178], [8.496, 4.656, 17.972], [8.186, 10.117, 13.438], [10.394, 4.838, 22.072], [3.393, 6.204, 23.547], [1.647, 6.248, 21.589], [10.391, 8.648, 23.602], [3.392, 10.085, 22.077], [10.506, 8.876, 18.549], [6.892, 6.208, 23.546], [6.893, 8.649, 23.604], [8.643, 1.006, 21.594], [1.471, 1.184, 19.542], [1.644, 3.719, 21.785], [0.443, 5.703, 17.641], [3.394, 3.399, 23.602], [3.393, 4.837, 22.072], [8.642, 7.504, 23.173], [5.144, 2.254, 23.176], [3.395, 0.957, 23.546], [8.587, 1.004, 19.416], [1.638, 0.999, 21.597], [7.159, 7.472, 19.227], [6.398, 7.552, 16.425], [6.893, 10.091, 22.079], [10.308, 3.693, 17.923], [10.388, 10.325, 20.042], [4.84, 8.176, 18.658], [8.643, 2.253, 23.18], [5.077, 0.074, 17.584], [10.011, 8.445, 15.036], [6.897, 0.959, 23.554], [10.455, 4.866, 19.917], [5.421, 3.434, 13.25], [1.691, 6.036, 19.324], [4.61, 2.9, 18.552], [1.439, -0.097, 18.094], [8.496, 1.132, 15.913], [2.849, -0.096, 15.986], [2.942, 5.09, 17.738], [8.238, 8.904, 14.8], [0.848, 4.225, 13.03], [6.684, 3.237, 14.485], [10.488, 6.985, 16.238], [9.184, 1.177, 12.981], [9.198, 7.474, 17.471], [7.649, 7.363, 14.005], [0.975, 9.832, 15.315], [8.691, 9.879, 18.262], [8.523, 2.121, 17.479], [7.603, 9.437, 11.798], [3.518, 7.773, 16.307], [0.7, 4.536, 14.762], [1.112, 8.449, 16.746], [3.379, 2.778, 16.302], [0.298, 3.397, 16.076]]}, "run_times": ["melt and quench of 2 cells with the learned potential PET-MAD, 64 runs (165 atoms): 2,139 to 5,651 s each on 4 vCPUs (AMD EPYC, Intel Xeon).", "r²SCAN relaxation, 128 runs (165 atoms): 107 to 778 s each on 16 vCPUs (AMD EPYC, Intel Xeon).", "HSE06 single point, 4 runs (165 atoms): 545 to 797 s each on 16 vCPUs (AMD EPYC)."]}